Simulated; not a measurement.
{"formula": "AlCrUO6", "space_group": "P-31c", "property": "band gap", "method": {"name": "HSE06, without phonons or spin–orbit coupling, but for the values that name the coupling", "program": "dft", "known_error": "In our tests on 44 magnetic insulators of 3d metals, HSE06 missed the measured gap, mostly an edge of absorption, by 0.7 eV on average, and was usually too wide."}, "notes": ["The least direct gap is taken within one spin.", "HSE06's band edges were sought on its k-mesh, at points where the ground state's bands lie at or near their edges, and where its own levels pointed to a narrower gap. So a place that symmetry doesn't fix is usually taken from those bands, and is only rough.", "Excitations within a partly filled d shell can absorb light far below this gap.", "That is with the moments along c, and is only an estimate, since a magnet's band edges may be other states in the two methods.", "Coordinates of k are in the reciprocal axes of the conventional cell.", "The remaining notes are on the crystal's structure and ground state.", "r²SCAN+U can choose the wrong magnetic order, or give one to a crystal that really has none."], "values": {"band_gap_eV": 2.63, "gap_type": "indirect, but nearly direct", "valence_top_at": "near k = (0.56, −0.28, 0.11)", "conduction_bottom_at": "M", "least_direct_gap_eV": 2.64, "least_direct_gap_at": "near k = (0.56, −0.28, 0.11)", "band_gap_with_spin_orbit_eV": 2.48, "sizes_of_the_largest_moments_within_atomic_spheres_μB": {"Cr": 2.41}}, "structure": {"cell": {"a": 4.941, "c": 9.186}, "sites": [["Al", "2c", "1/3", "2/3", 0.25], ["Cr", "2d", "2/3", "1/3", 0.25], ["U", "2b", 0, 0, 0], ["O", "12i", 0.0106, 0.3498, 0.1348]], "relaxed_in": "r²SCAN+U (U = 1 eV on Cr and 1 eV on uranium)", "starting_structure": "a calculated one from the Alexandria database"}, "ground_state": {"method": "r²SCAN+U", "program": "dft", "energy_above_hull_meV_per_atom": 12, "band_gap_eV": 1.24, "band_gap_with_spin_orbit_eV": 1.09, "magnetic_order": "ferromagnetic"}, "notes_on_the_results": {"notes": ["Both edges belong to the majority spin.", "The gap with spin–orbit coupling is HSE06's, less the 0.15 eV that the coupling takes from the gap in r²SCAN+U on this structure."]}, "run_times": {"this_property": ["HSE06 single point with band energies (18 atoms, 48 k-points, bands at 4 k-points, spin-polarised): 2.8 min on 16 vCPUs (Intel Xeon)."]}}